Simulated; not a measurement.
{"series": "A free film of monoclinic (P2₁/c) HfO2 with (001) faces, 6 layers of cations thick, at its crystal's own lattice, with n × (HCl taken up) on each face of the cell", "what_changes": "the number n", "about": "These values are gathered from the members' own records, and the series may have further members that aren't given here. A pair of members is compared in the methods that have both. The methods disagree on it if two put it in opposite orders, each by more than any stated margin, and it's otherwise too close to tell if one is within that margin. Signs are counted likewise. A percentage is null where the mean size is within the margin. Agreement between methods doesn't show that they're right.", "quantities": [{"quantity": "the mean surface energy of its two faces, against free HCl at 0 K, in J/m²", "methods_and_checks": ["Single points, in VASP unless another code is named, on r²SCAN+rVV10 structures that the learned potential PET-MAD searched, at 0 K with static nuclei. One-shot HSE06 is HSE06's energy and levels on r²SCAN+rVV10's orbitals, without self-consistency. It hasn't been checked against measurements. A search with twice the effort, from another seed, found a lower form, by over 0.02 J/m², in 3 of 34 films with an ending or moved ions that keep their phase. The largest gain was 0.09 J/m², or 8% of their mean surface energy. The records give the forms so found, but a film with no such start may have missed as much."], "members": [{"member": "n = 1", "r²SCAN+rVV10": 0.655, "r²SCAN": 0.527, "PBEsol": 0.503, "LDA": 0.532, "one-shot HSE06": 0.462, "HSE06": 0.459}, {"member": "n = 2", "r²SCAN+rVV10": -0.072, "r²SCAN": -0.065, "PBEsol": -0.118, "LDA": -0.384, "one-shot HSE06": -0.02, "HSE06": -0.027}], "agreement": {"margin": 0.02, "all methods": {"on_each_member's_sign": {"agree": 1, "disagree": 0, "too_close_to_tell": 1}, "on_each_pair's_order": {"agree": 1, "disagree": 0}}, "r²SCAN against r²SCAN+rVV10": {"on_each_member's_sign": {"agree": 2, "disagree": 0}, "on_each_pair's_order": {"agree": 1, "disagree": 0}, "mean_difference": -0.0605, "mean_absolute_difference_as_percent_of_the_mean_size": 18.6, "mean_absolute_difference_in_changes_between_members_as_percent_of_their_mean_size": 18.6}, "PBEsol against r²SCAN+rVV10": {"on_each_member's_sign": {"agree": 2, "disagree": 0}, "on_each_pair's_order": {"agree": 1, "disagree": 0}, "mean_difference": -0.099, "mean_absolute_difference_as_percent_of_the_mean_size": 27.2, "mean_absolute_difference_in_changes_between_members_as_percent_of_their_mean_size": 14.6}, "LDA against r²SCAN+rVV10": {"on_each_member's_sign": {"agree": 2, "disagree": 0}, "on_each_pair's_order": {"agree": 1, "disagree": 0}, "mean_difference": -0.217, "mean_absolute_difference_as_percent_of_the_mean_size": 59.8, "mean_absolute_difference_in_changes_between_members_as_percent_of_their_mean_size": 26.0}, "one-shot HSE06 against r²SCAN+rVV10": {"on_each_member's_sign": {"agree": 1, "disagree": 0, "too_close_to_tell": 1}, "on_each_pair's_order": {"agree": 1, "disagree": 0}, "mean_difference": -0.0705, "mean_absolute_difference_as_percent_of_the_mean_size": 33.7, "mean_absolute_difference_in_changes_between_members_as_percent_of_their_mean_size": 33.7}, "HSE06 against r²SCAN+rVV10": {"on_each_member's_sign": {"agree": 2, "disagree": 0}, "on_each_pair's_order": {"agree": 1, "disagree": 0}, "mean_difference": -0.0755, "mean_absolute_difference_as_percent_of_the_mean_size": 33.1, "mean_absolute_difference_in_changes_between_members_as_percent_of_their_mean_size": 33.1}}}, {"quantity": "the film's energy over the compound's usual crystal, against free HCl at 0 K, in meV per cation", "methods_and_checks": ["Single points, in VASP unless another code is named, on r²SCAN+rVV10 structures that the learned potential PET-MAD searched, at 0 K with static nuclei. One-shot HSE06 is HSE06's energy and levels on r²SCAN+rVV10's orbitals, without self-consistency. It hasn't been checked against measurements. A search with twice the effort, from another seed, found a lower form, by over 0.02 J/m², in 3 of 34 films with an ending or moved ions that keep their phase. The largest gain was 0.09 J/m², or 8% of their mean surface energy. The records give the forms so found, but a film with no such start may have missed as much."], "members": [{"member": "n = 1", "r²SCAN+rVV10": 179.6, "r²SCAN": 144.4, "PBEsol": 138.0, "LDA": 145.9, "one-shot HSE06": 126.7, "HSE06": 125.8}, {"member": "n = 2", "r²SCAN+rVV10": -19.8, "r²SCAN": -18.0, "PBEsol": -32.4, "LDA": -105.3, "one-shot HSE06": -5.6, "HSE06": -7.5}], "agreement": {"margin": 3.0, "all methods": {"on_each_member's_sign": {"agree": 2, "disagree": 0}, "on_each_pair's_order": {"agree": 1, "disagree": 0}}, "r²SCAN against r²SCAN+rVV10": {"on_each_member's_sign": {"agree": 2, "disagree": 0}, "on_each_pair's_order": {"agree": 1, "disagree": 0}, "mean_difference": -16.7, "mean_absolute_difference_as_percent_of_the_mean_size": 18.6, "mean_absolute_difference_in_changes_between_members_as_percent_of_their_mean_size": 18.6}, "PBEsol against r²SCAN+rVV10": {"on_each_member's_sign": {"agree": 2, "disagree": 0}, "on_each_pair's_order": {"agree": 1, "disagree": 0}, "mean_difference": -27.1, "mean_absolute_difference_as_percent_of_the_mean_size": 27.2, "mean_absolute_difference_in_changes_between_members_as_percent_of_their_mean_size": 14.5}, "LDA against r²SCAN+rVV10": {"on_each_member's_sign": {"agree": 2, "disagree": 0}, "on_each_pair's_order": {"agree": 1, "disagree": 0}, "mean_difference": -59.6, "mean_absolute_difference_as_percent_of_the_mean_size": 59.8, "mean_absolute_difference_in_changes_between_members_as_percent_of_their_mean_size": 26.0}, "one-shot HSE06 against r²SCAN+rVV10": {"on_each_member's_sign": {"agree": 2, "disagree": 0}, "on_each_pair's_order": {"agree": 1, "disagree": 0}, "mean_difference": -19.3, "mean_absolute_difference_as_percent_of_the_mean_size": 33.7, "mean_absolute_difference_in_changes_between_members_as_percent_of_their_mean_size": 33.7}, "HSE06 against r²SCAN+rVV10": {"on_each_member's_sign": {"agree": 2, "disagree": 0}, "on_each_pair's_order": {"agree": 1, "disagree": 0}, "mean_difference": -20.8, "mean_absolute_difference_as_percent_of_the_mean_size": 33.1, "mean_absolute_difference_in_changes_between_members_as_percent_of_their_mean_size": 33.1}}}, {"quantity": "the film's gap, in eV", "methods_and_checks": ["Single points, in VASP unless another code is named, on r²SCAN+rVV10 structures that the learned potential PET-MAD searched, at 0 K with static nuclei. One-shot HSE06 is HSE06's energy and levels on r²SCAN+rVV10's orbitals, without self-consistency. The crystals' ionisation energies in HSE06, one-shot or self-consistent, against 9 from photoemission on oxides and GaN: 7% off on average (our mark is 10%), and 3 are too large in size; the changes between them are 71% off (mark 50%), and 24 of 27 go the right way. This missed our marks. A search with twice the effort, from another seed, found a lower form, by over 0.02 J/m², in 3 of 34 films with an ending or moved ions that keep their phase. The largest gain was 0.09 J/m², or 8% of their mean surface energy. The records give the forms so found, but a film with no such start may have missed as much. With hydrogen on the faces, the levels depend on which of several nearly tied arrangements is lowest. In 33 of our first 94 watered films with several forms, those within 0.1 eV of each other differed by over 0.5 eV in the vacuum's step, and by up to 1.9 eV, or 30% of an ionisation energy. One-shot gaps are wider than self-consistent ones by 10% in TiO2, 32% in CeO2, and within 5% of them in our other compounds that had both."], "members": [{"member": "n = 1", "r²SCAN+rVV10": 4.29, "one-shot HSE06": 5.48, "HSE06": 5.34}, {"member": "n = 2", "r²SCAN+rVV10": 3.8, "one-shot HSE06": 4.92, "HSE06": 4.77}], "agreement": {"margin": 0.05, "all methods": {"on_each_member's_sign": {"agree": 2, "disagree": 0}, "on_each_pair's_order": {"agree": 1, "disagree": 0}}, "one-shot HSE06 against r²SCAN+rVV10": {"on_each_member's_sign": {"agree": 2, "disagree": 0}, "on_each_pair's_order": {"agree": 1, "disagree": 0}, "mean_difference": 1.16, "mean_absolute_difference_as_percent_of_the_mean_size": 28.6, "mean_absolute_difference_in_changes_between_members_as_percent_of_their_mean_size": 14.3}, "HSE06 against r²SCAN+rVV10": {"on_each_member's_sign": {"agree": 2, "disagree": 0}, "on_each_pair's_order": {"agree": 1, "disagree": 0}, "mean_difference": 1.01, "mean_absolute_difference_as_percent_of_the_mean_size": 25.0, "mean_absolute_difference_in_changes_between_members_as_percent_of_their_mean_size": 16.3}}}, {"quantity": "the crystal's ionisation energy through the film's faces, as their mean, in eV", "methods_and_checks": ["Single points, in VASP unless another code is named, on r²SCAN+rVV10 structures that the learned potential PET-MAD searched, at 0 K with static nuclei. One-shot HSE06 is HSE06's energy and levels on r²SCAN+rVV10's orbitals, without self-consistency. The crystals' ionisation energies in HSE06, one-shot or self-consistent, against 9 from photoemission on oxides and GaN: 7% off on average (our mark is 10%), and 3 are too large in size; the changes between them are 71% off (mark 50%), and 24 of 27 go the right way. This missed our marks. A search with twice the effort, from another seed, found a lower form, by over 0.02 J/m², in 3 of 34 films with an ending or moved ions that keep their phase. The largest gain was 0.09 J/m², or 8% of their mean surface energy. The records give the forms so found, but a film with no such start may have missed as much. With hydrogen on the faces, the levels depend on which of several nearly tied arrangements is lowest. In 33 of our first 94 watered films with several forms, those within 0.1 eV of each other differed by over 0.5 eV in the vacuum's step, and by up to 1.9 eV, or 30% of an ionisation energy. One-shot gaps are wider than self-consistent ones by 10% in TiO2, 32% in CeO2, and within 5% of them in our other compounds that had both."], "members": [{"member": "n = 1", "r²SCAN+rVV10": 7.9, "one-shot HSE06": 8.64, "HSE06": 8.65}, {"member": "n = 2", "r²SCAN+rVV10": 8.95, "one-shot HSE06": 9.69, "HSE06": 9.7}], "agreement": {"margin": 0.05, "all methods": {"on_each_member's_sign": {"agree": 2, "disagree": 0}, "on_each_pair's_order": {"agree": 1, "disagree": 0}}, "one-shot HSE06 against r²SCAN+rVV10": {"on_each_member's_sign": {"agree": 2, "disagree": 0}, "on_each_pair's_order": {"agree": 1, "disagree": 0}, "mean_difference": 0.74, "mean_absolute_difference_as_percent_of_the_mean_size": 8.8, "mean_absolute_difference_in_changes_between_members_as_percent_of_their_mean_size": 0.0}, "HSE06 against r²SCAN+rVV10": {"on_each_member's_sign": {"agree": 2, "disagree": 0}, "on_each_pair's_order": {"agree": 1, "disagree": 0}, "mean_difference": 0.75, "mean_absolute_difference_as_percent_of_the_mean_size": 8.9, "mean_absolute_difference_in_changes_between_members_as_percent_of_their_mean_size": 0.0}}}, {"quantity": "the energy of the change from the bare film, against free HCl at 0 K, in eV for each (HCl taken up)", "methods_and_checks": ["Single points, in VASP unless another code is named, on r²SCAN+rVV10 structures that the learned potential PET-MAD searched, at 0 K with static nuclei. One-shot HSE06 is HSE06's energy and levels on r²SCAN+rVV10's orbitals, without self-consistency. It hasn't been checked against measurements. A search with twice the effort, from another seed, found a lower form, by over 0.02 J/m², in 3 of 34 films with an ending or moved ions that keep their phase. The largest gain was 0.09 J/m², or 8% of their mean surface energy. The records give the forms so found, but a film with no such start may have missed as much."], "members": [{"member": "n = 1", "r²SCAN+rVV10": -2.268, "r²SCAN": -2.042, "PBEsol": -1.968, "LDA": -2.396, "one-shot HSE06": -1.9, "HSE06": -1.898}, {"member": "n = 2", "r²SCAN+rVV10": -1.732, "r²SCAN": -1.508, "PBEsol": -1.495, "LDA": -1.951, "one-shot HSE06": -1.347, "HSE06": -1.349}], "agreement": {"margin": 0.03, "all methods": {"on_each_member's_sign": {"agree": 2, "disagree": 0}, "on_each_pair's_order": {"agree": 1, "disagree": 0}}, "r²SCAN against r²SCAN+rVV10": {"on_each_member's_sign": {"agree": 2, "disagree": 0}, "on_each_pair's_order": {"agree": 1, "disagree": 0}, "mean_difference": 0.225, "mean_absolute_difference_as_percent_of_the_mean_size": 11.2, "mean_absolute_difference_in_changes_between_members_as_percent_of_their_mean_size": 0.4}, "PBEsol against r²SCAN+rVV10": {"on_each_member's_sign": {"agree": 2, "disagree": 0}, "on_each_pair's_order": {"agree": 1, "disagree": 0}, "mean_difference": 0.268, "mean_absolute_difference_as_percent_of_the_mean_size": 13.4, "mean_absolute_difference_in_changes_between_members_as_percent_of_their_mean_size": 11.8}, "LDA against r²SCAN+rVV10": {"on_each_member's_sign": {"agree": 2, "disagree": 0}, "on_each_pair's_order": {"agree": 1, "disagree": 0}, "mean_difference": -0.174, "mean_absolute_difference_as_percent_of_the_mean_size": 8.7, "mean_absolute_difference_in_changes_between_members_as_percent_of_their_mean_size": 17.0}, "one-shot HSE06 against r²SCAN+rVV10": {"on_each_member's_sign": {"agree": 2, "disagree": 0}, "on_each_pair's_order": {"agree": 1, "disagree": 0}, "mean_difference": 0.376, "mean_absolute_difference_as_percent_of_the_mean_size": 18.8, "mean_absolute_difference_in_changes_between_members_as_percent_of_their_mean_size": 3.2}, "HSE06 against r²SCAN+rVV10": {"on_each_member's_sign": {"agree": 2, "disagree": 0}, "on_each_pair's_order": {"agree": 1, "disagree": 0}, "mean_difference": 0.376, "mean_absolute_difference_as_percent_of_the_mean_size": 18.8, "mean_absolute_difference_in_changes_between_members_as_percent_of_their_mean_size": 2.4}}}, {"quantity": "the mean surface stress, in N/m", "methods_and_checks": ["Single points, in VASP unless another code is named, on r²SCAN+rVV10 structures that the learned potential PET-MAD searched, at 0 K with static nuclei. One-shot HSE06 is HSE06's energy and levels on r²SCAN+rVV10's orbitals, without self-consistency. It hasn't been checked against measurements. A search with twice the effort, from another seed, found a lower form, by over 0.02 J/m², in 3 of 34 films with an ending or moved ions that keep their phase. The largest gain was 0.09 J/m², or 8% of their mean surface energy. The records give the forms so found, but a film with no such start may have missed as much."], "members": [{"member": "n = 1", "r²SCAN+rVV10": -0.3}, {"member": "n = 2", "r²SCAN+rVV10": -3.08}]}]}